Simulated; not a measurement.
{"formula": "Y3IrGa3Si2", "space_group": "P-62m", "property": "electric field gradients and quadrupole couplings", "method": {"name": "r²SCAN", "program": "dft", "known_error": "These runs use's own PAW data, which differ from the ground state's."}, "notes": ["The gradients are for atoms at rest. Vzz is the tensor's principal value of largest size. A coupling is the size of eQVzz/h, for the isotope's tabulated quadrupole moment Q (Stone, IAEA, INDC(NDS)-0833, 2021).", "Spin–orbit coupling is left out, which can move the gradients at and beside Ir. In our tests it moved some heavy elements' by next to nothing, and Bi's in Bi₂Se₃ by over half."], "caution": "Some of these results are doubtful; see the notes after them.", "values": {"sites": {"Y": {"Vzz_1e21_V_per_m2": 2.73, "asymmetry": 0.33}, "Ir": {"Vzz_1e21_V_per_m2": 7.14, "asymmetry": 0.0, "Vzz_axis": "along c", "isotope": "191Ir", "quadrupole_coupling_size_MHz": 141, "highest_NQR_line_MHz": 70.4}, "Ga": {"Vzz_1e21_V_per_m2": -9.59, "asymmetry": 0.33, "isotope": "69Ga", "quadrupole_coupling_size_MHz": 39.7, "highest_NQR_line_MHz": 20.2}, "Si": {"Vzz_1e21_V_per_m2": -4.34, "asymmetry": 0.0}}}, "structure": {"cell": {"a": 6.89, "c": 4.195}, "sites": [["Y", "3f", 0.4143, 0, 0], ["Ir", "1a", 0, 0, 0], ["Ga", "3g", 0.7648, 0, 0.5], ["Si", "2d", "1/3", "2/3", 0.5]], "relaxed_in": "r²SCAN", "starting_structure": "a calculated one from the Alexandria database"}, "ground_state": {"method": "r²SCAN", "program": "dft", "energy_above_hull_meV_per_atom": 62, "magnetic_order": "none"}, "notes_on_the_results": {"notes": ["By Löwdin's projections in the DFT code, Ir's d orbitals hold 8.05 electrons, and dxy + dx²−y² − (dxz + dyz)/2 − dz² is +0.20, with z along the axis of Vzz. These counts move charge from anions to cations, so they compare only between sites with like neighbours, and to about 0.03 electron. A positive imbalance makes Vzz more positive, but uneven p orbitals, which aren't counted, often outweigh it.", "The gradient at Ir is less sure than the known error says.", "At Y, Ga and Si, a coarser mesh of k-points may change the gradient by up to a quarter, or by 0.04 × 10²¹ V/m² where it is small."]}, "run_times": {"this_property": ["r²SCAN single point with electric field gradients (9 atoms, 2,880 k-points): 76 s on 4 vCPUs (Intel Xeon).", "r²SCAN single point with electric field gradients on a coarser k-mesh as a check (9 atoms, 1,215 k-points): 47 s on 4 vCPUs (Intel Xeon).", "r²SCAN single point (9 atoms, 588 k-points): 27 s on 4 vCPUs (AMD EPYC).", "Together these used 10 vCPU-minutes."]}}